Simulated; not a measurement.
{"formula": "Sr2CuRhO6", "space_group": "I4/m", "property": "magnetocrystalline anisotropy and orbital moments", "method": {"name": "r²SCAN with spin–orbit coupling, by second variation with a local stand-in for r²SCAN's exchange–correlation kernel in the spins' response", "program": "dft", "known_error": "On 20 ferromagnetic metals in our tests, given their measured structures and orders, it had the measured easy direction for 15 and the anisotropy constant within a factor of two for 10, but another order can reverse its sign."}, "notes": ["These values belong to the calculated collinear order, which may well not be the real one, and another order would have others.", "The finest k-mesh has 2,744 points, with 76 empty bands and a smearing of 0.1 eV.", "An element's sites are numbered as they come in the structure.", "The remaining notes are on the crystal's structure and ground state.", "Without a U, r²SCAN can turn an insulating oxide or halide with moments into a metal.", "r²SCAN can give a metal moments that are too large, or that the real one lacks, and can choose the wrong order."], "caution": "The crystal's structure or ground state is in some doubt; see the notes after the results.", "values": {"anisotropy_constant_MJ_per_m3": null}, "structure": {"cell": {"a": 5.436, "c": 8.094}, "sites": [["Sr", "4d", 0, 0.5, 0.25], ["Cu", "2a", 0, 0, 0], ["Rh", "2b", 0, 0, 0.5], ["O", "4e", 0, 0, 0.2597], ["O", "8h", 0.2037, 0.2999, 0]], "relaxed_in": "r²SCAN", "starting_structure": "a calculated one from the Open Quantum Materials Database"}, "ground_state": {"method": "r²SCAN", "program": "dft", "energy_above_hull_meV_per_atom": 25, "magnetic_order": "ferromagnetic"}, "notes_on_the_results": {"notes": ["None of the figures below is given as a value, since it is an oxide or a halide that comes out as a metal, which is often false and then spoils the anisotropy.", "Spin–orbit coupling is added to the collinear state by second variation. In r²SCAN the spin moments within atomic spheres are Cu 0.79, Rh 1.15, O2 0.28, O1 0.26 μB. The net spin moment gives μ₀M = 0.39 T. The magnetic atoms are taken to be those of Cu and Rh.", "The spins come out lying in the plane at right angles to c. Along c they cost 0.75 meV per magnetic atom more, so K = −2.02 MJ/m³, to within about 0.09 from the k-points and their smearing.", "Orbital moments within atomic spheres, in second variation, with the spins along c and then along a, and positive where parallel to the atom's spin: Cu 0.063 and 0.050; Rh 0.025 and 0.043; O2 0.004 and 0.004; O1 0.000 and 0.006 μB.", "The remaining notes are on the crystal's structure and ground state.", "The crystal's relaxation began in space group P-1 with 10 atoms in the primitive cell, and ended within 0.03 Å of the higher symmetry of space group I4/m.", "The Cu and Rh ions lie on a symmetry axis and, by a rough count from the net moment, may have their d level partly filled. Uniform strains that split it led to no clearly lower state, but no run started from a Jahn–Teller distortion that alternates from ion to ion. So r²SCAN could have missed a gap that needs such a distortion, or an order of the orbitals or charges.", "The ground state leaves out spin–orbit coupling, which is strong on Rh, and can change or remove the moments, and with them the order and any gap."]}, "run_times": {"this_property": ["r²SCAN single point with force-theorem magnetic anisotropy, 2 runs (10 atoms, 7×7×7 k-mesh, spin-polarised): 28 s and 71 s (14×14×14 k-mesh for the non-self-consistent bands) on 16 vCPUs (AMD EPYC).", "pymatgen, Ewald sums of magnetic dipoles: 1 s on 4 vCPUs (AMD EPYC).", "Together these used 26 vCPU-minutes."]}}